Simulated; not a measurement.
{"series": "Core levels after a step on hydroxylated α-Al₂O₃(0001), with 15.3 bridging OH per nm²: SiL₄ binds at O–H and loses L as HL", "what_changes": "the ligand L", "about": "These values are gathered from the members' own records, and the series may have further members that aren't given here. A pair of members is compared in the methods that have both. The methods disagree on it if two put it in opposite orders, each by more than any stated margin, and it's otherwise too close to tell if one is within that margin. Signs are counted likewise. A percentage is null where the mean size is within the margin. Agreement between methods doesn't show that they're right.", "quantities": [{"quantity": "Si 2p3/2 binding energy from the clean face's vacuum level, in eV", "methods_and_checks": ["Plane-wave PAW DFT in VASP 6.6.1, as the difference of total energies with and without a core hole, corrected on a surface for the hole's periodic images. Each functional takes the same structure, which r²SCAN+rVV10 in our DFT code relaxed, mostly from a learned potential's proposal. Each element's binding energies are tied to one measured line, so the functionals' agreement on their size shows little, and it's their changes between members that test them. The runs have a frozen core, and on our test molecules r²SCAN's 2p shifts of Al, Si, P and S were on average 6 to 7% larger than all-electron PySCF's, by up to 0.6 eV, and some metals' were off by as large a share or more. A small shift whose initial- and final-state parts nearly cancel can be off by a larger one. A member with unlike atoms of an element gives the sort that its note names. Unless the quantity names an element, that atom can be of another element from one member to the next, as the one that binds comes first. Outside metals each face has its own zero, its vacuum level, so a change of binding energy between faces includes that of their potentials, and spectra wouldn't show it as it stands. Members can differ in their site and coverage, and their own records have the known errors."], "members": [{"member": "Cl", "note": "2p3/2 of Si in Cl3Si, bonded to 3 Cl, and to O of the surface; its sort is unchecked against measurements", "r²SCAN": 107.77, "HSE06": 107.83, "PBEsol": 107.55}, {"member": "OEt", "note": "2p3/2 of Si in C6H15O3Si, bonded to 3 O, and to O of the surface; its sort is unchecked against measurements", "r²SCAN": 106.82, "HSE06": 106.84, "PBEsol": 106.64}], "agreement": {"margin": 0.1, "all methods": {"on_each_member's_sign": {"agree": 2, "disagree": 0}, "on_each_pair's_order": {"agree": 1, "disagree": 0}}, "HSE06 against r²SCAN": {"on_each_member's_sign": {"agree": 2, "disagree": 0}, "on_each_pair's_order": {"agree": 1, "disagree": 0}, "mean_difference": 0.04, "mean_absolute_difference_as_percent_of_the_mean_size": 0.0, "mean_absolute_difference_in_changes_between_members_as_percent_of_their_mean_size": 4.2}, "PBEsol against r²SCAN": {"on_each_member's_sign": {"agree": 2, "disagree": 0}, "on_each_pair's_order": {"agree": 1, "disagree": 0}, "mean_difference": -0.2, "mean_absolute_difference_as_percent_of_the_mean_size": 0.2, "mean_absolute_difference_in_changes_between_members_as_percent_of_their_mean_size": 4.2}}}, {"quantity": "shift from the substrate's own line, of a surface atom that the species has changed, in eV", "methods_and_checks": ["Plane-wave PAW DFT in VASP 6.6.1, as the difference of total energies with and without a core hole, corrected on a surface for the hole's periodic images. Each functional takes the same structure, which r²SCAN+rVV10 in our DFT code relaxed, mostly from a learned potential's proposal. Each element's binding energies are tied to one measured line, so the functionals' agreement on their size shows little, and it's their changes between members that test them. The runs have a frozen core, and on our test molecules r²SCAN's 2p shifts of Al, Si, P and S were on average 6 to 7% larger than all-electron PySCF's, by up to 0.6 eV, and some metals' were off by as large a share or more. A small shift whose initial- and final-state parts nearly cancel can be off by a larger one. A member with unlike atoms of an element gives the sort that its note names. Unless the quantity names an element, that atom can be of another element from one member to the next, as the one that binds comes first. Outside metals each face has its own zero, its vacuum level, so a change of binding energy between faces includes that of their potentials, and spectra wouldn't show it as it stands. Members can differ in their site and coverage, and their own records have the known errors."], "members": [{"member": "Cl", "note": "1s of surface O bonded to Al, and to Si of the species; its sort is unchecked against measurements", "r²SCAN": 1.29, "HSE06": 1.28, "PBEsol": 1.24}, {"member": "OEt", "note": "1s of surface O bonded to 2 Al, and to Si of the species; its sort is unchecked against measurements", "r²SCAN": 1.19, "HSE06": 1.19, "PBEsol": 1.15}], "agreement": {"margin": 0.1, "all methods": {"on_each_member's_sign": {"agree": 2, "disagree": 0}, "on_each_pair's_order": {"agree": 0, "disagree": 0, "too_close_to_tell": 1}}, "HSE06 against r²SCAN": {"on_each_member's_sign": {"agree": 2, "disagree": 0}, "on_each_pair's_order": {"agree": 0, "disagree": 0, "too_close_to_tell": 1}, "mean_difference": -0.005, "mean_absolute_difference_as_percent_of_the_mean_size": 0.4, "mean_absolute_difference_in_changes_between_members_as_percent_of_their_mean_size": 10.0}, "PBEsol against r²SCAN": {"on_each_member's_sign": {"agree": 2, "disagree": 0}, "on_each_pair's_order": {"agree": 0, "disagree": 0, "too_close_to_tell": 1}, "mean_difference": -0.045, "mean_absolute_difference_as_percent_of_the_mean_size": 3.6, "mean_absolute_difference_in_changes_between_members_as_percent_of_their_mean_size": 10.0}}}]}